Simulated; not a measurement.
{"material": "amorphous Si₆₂B₃₂P₆ oxide", "family": "silicate glasses and oxynitrides", "design": {"base": "Si", "second": "B", "second_percent": 32, "third": "P", "third_percent": 6, "fourth": null, "fourth_percent": 0, "nitrogen": 0}, "nominal_atomic_percent": {"B": 11.15, "O": 65.16, "P": 2.09, "Si": 21.6}, "method": "One cell of this glass, which learned potentials quenched from the melt and DFT then relaxed. One cell's values scatter about the glass's. Springs kept the hot anions from pairing. So fast a quench leaves more disorder than a real glass has, and the composition may really crystallise or unmix. VASP then calculated the cells in r²SCAN+rVV10 at one k-point, without spin. A cell counts as relaxed if no force is over 0.15 eV/Å. A learned potential proposes how the ions follow a strain or a field, and directions in which it slides are pinned. That can leave one cell's modulus a fifth too high. The moduli are Voigt's averages, an upper bound. Neighbours are counted within 1.32 times the cation's usual distance to its three nearest anions, and their means are over the cations. The mean bond length averages each kind of bond's median. The formation energy is from the elements' crystals and molecules, whose runs had their own cutoff and k-meshes, with no correction. The electrons' responses are plain r²SCAN's. The spectrum is of independent electrons on a finer mesh, with the empty bands raised by HSE06's shift. Tauc's line is fitted where α is 30,000 to 200,000 per cm, and no gap is given where it ends well below the cells' lowest transitions. The index is at 633 nm, from ε∞ in a finite field, with that spectrum's dispersion.", "check_against_measurements": {"summary": "Against measurements on dense films and bulk glasses of oxides and oxynitrides, this method's mean error, and its root-mean-square error in a change, were: density 1% low and 5% (45 cases); Young's modulus 18% low and 21% (29 cases); index 1% high and 3% (34 cases); dielectric constant κ 3% low and 37% (76 cases); Tauc gap 13% low and 23% (31 cases, and 1 with no value). Over amorphous materials of all sorts, they were 1% high and 2% for 50 bond lengths, and 1% high and 13% for 53 coordination numbers. No formation energy or thermal conductivity was compared.", "properties": {"density": {"bar": "met", "least_change_taken_as_resolved": "12%"}, "Young's modulus": {"bar": "missed, with an error in a change of 21% (23% among films), against a bar of 11% and 64% for predicting no change", "least_change_taken_as_resolved": "26%"}, "refractive index": {"bar": "missed, with an error in a change of 4.1% among films, against a bar of 3.5% and 19% for predicting no change", "least_change_taken_as_resolved": "7%"}, "dielectric constant κ": {"bar": "missed, with an error in a change of 37% (45% among films), against a bar of 15% and 90% for predicting no change", "least_change_taken_as_resolved": "57%"}, "Tauc gap": {"bar": "missed, with an error in a change of 23%, against a bar of 9% and 39% for predicting no change", "least_change_taken_as_resolved": "26%"}, "mean bond length": {"bar": "missed, with an error in a change of 2.7% among films, against a bar of 2% and 22% for predicting no change", "least_change_taken_as_resolved": "4%"}, "mean coordination number": {"bar": "missed, with an error in a change of 13% (15% among films), against a bar of 10% and 69% for predicting no change", "least_change_taken_as_resolved": "17%"}}}, "atoms_in_the_cell": {"B": 10, "O": 64, "P": 2, "Si": 22}, "density_g_per_cm3": 2.257, "mean_coordination": 3.706, "mean_bond_length_angstrom": 1.557, "formation_energy_ev_per_atom": -2.808, "static_dielectric_constant": 4.063, "refractive_index": 1.49, "tauc_gap_ev": 8.088, "electronic_dielectric_constant": 2.196, "hse06_gap_between_levels_at_gamma_ev": 7.052, "failures": ["It gave no elastic constants. They came out unstable, which this method's noise can cause."], "structure_from_the_learned_potential": {"cubic_cell_side_angstrom": 10.98, "positions_angstrom": {"B": [[0.729, 0.567, 1.033], [6.851, 3.916, 2.72], [9.975, 1.131, 10.498], [5.659, 5.728, 4.013], [9.243, 7.472, 9.52], [5.755, 7.292, 10.471], [2.024, 1.958, 6.97], [7.707, 8.325, 7.854], [0.274, 8.075, 4.098], [3.327, 5.165, 4.945]], "O": [[9.647, 8.703, 9.966], [8.664, 10.499, 3.4], [0.931, 2.552, 3.28], [3.343, 2.871, 2.632], [10.544, 2.8, 5.423], [4.972, 3.541, 0.732], [6.061, 10.104, 4.014], [9.528, 0.359, 9.456], [5.361, 1.448, 5.024], [1.969, 9.754, 6.684], [10.66, 0.139, 1.798], [0.344, 1.108, 10.814], [5.955, 6.857, 4.707], [5.908, 1.398, 7.522], [1.875, 1.587, 5.656], [0.837, 6.897, 3.701], [10.856, 8.962, 3.147], [3.159, 8.313, 4.979], [2.797, 3.652, 10.133], [1.754, 4.941, 2.215], [9.5, 6.309, 10.139], [0.194, 6.633, 1.108], [3.137, 8.594, 10.121], [4.415, 5.177, 4.109], [1.227, 7.392, 7.487], [5.604, 8.215, 9.45], [6.769, 7.896, 6.972], [5.185, 4.43, 9.347], [4.286, 10.335, 6.003], [2.543, 7.551, 1.799], [8.013, 8.549, 4.928], [10.61, 9.603, 7.713], [3.175, 1.629, 7.618], [4.425, 10.527, 8.776], [6.645, 5.166, 3.233], [2.935, 6.077, 10.772], [0.025, 8.368, 5.409], [1.015, 2.695, 7.592], [7.657, 3.901, 10.332], [3.864, 8.379, 7.479], [5.016, 7.358, 0.622], [2.039, 0.422, 1.378], [4.652, 1.859, 9.733], [3.133, 5.928, 6.046], [0.756, 5.047, 9.957], [7.313, 3.103, 6.026], [7.946, 3.642, 1.968], [5.986, 2.893, 2.974], [7.623, 0.35, 5.686], [3.561, 0.013, 3.551], [10.0, 4.259, 0.659], [2.592, 5.353, 8.378], [10.937, 0.346, 4.403], [2.358, 4.247, 4.647], [7.149, 4.958, 7.972], [9.061, 1.898, 0.178], [6.704, 6.327, 10.309], [8.537, 7.352, 8.357], [0.631, 5.061, 6.576], [7.991, 9.637, 8.135], [3.942, 9.562, 1.344], [8.089, 5.796, 5.768], [4.681, 1.036, 1.495], [9.438, 3.97, 7.358]], "P": [[3.332, 9.111, 6.188], [2.301, 5.11, 9.874]], "Si": [[4.531, 1.085, 8.326], [10.904, 3.625, 6.769], [3.505, 10.971, 1.915], [10.266, 10.466, 3.206], [6.613, 1.609, 6.071], [8.636, 3.41, 0.539], [7.26, 7.226, 5.574], [1.865, 5.964, 7.055], [6.723, 4.923, 9.508], [9.462, 9.876, 8.825], [4.764, 2.563, 1.995], [0.585, 1.795, 4.675], [0.662, 8.762, 6.822], [4.232, 8.957, 8.984], [1.38, 6.525, 2.206], [4.411, 3.348, 10.226], [3.566, 8.127, 0.679], [2.088, 3.68, 3.156], [8.007, 4.442, 6.73], [7.599, 10.106, 4.556], [10.61, 5.59, 0.043], [4.802, 10.975, 4.569]]}}, "structure_relaxed_by_dft": {"cubic_cell_side_angstrom": 11.006, "positions_angstrom": {"B": [[0.736, 0.566, 1.041], [6.876, 3.905, 2.73], [10.01, 1.134, 10.515], [5.686, 5.737, 4.024], [9.264, 7.483, 9.525], [5.776, 7.323, 10.48], [2.026, 1.968, 6.988], [7.71, 8.345, 7.87], [0.285, 8.093, 4.106], [3.342, 5.182, 4.967]], "O": [[9.665, 8.718, 9.97], [8.687, 10.521, 3.421], [0.952, 2.555, 3.292], [3.367, 2.874, 2.663], [10.584, 2.821, 5.429], [4.974, 3.538, 0.747], [6.074, 10.127, 4.037], [9.574, 0.353, 9.471], [5.362, 1.448, 5.033], [1.972, 9.776, 6.701], [10.69, 0.15, 1.814], [0.352, 1.103, 10.844], [5.987, 6.878, 4.701], [5.904, 1.412, 7.529], [1.874, 1.583, 5.675], [0.852, 6.918, 3.697], [10.891, 8.995, 3.167], [3.166, 8.328, 5.012], [2.807, 3.672, 10.168], [1.779, 4.948, 2.224], [9.544, 6.32, 10.135], [0.2, 6.629, 1.11], [3.147, 8.618, 10.139], [4.437, 5.192, 4.139], [1.24, 7.414, 7.51], [5.623, 8.257, 9.464], [6.763, 7.917, 6.988], [5.19, 4.461, 9.394], [4.285, 10.357, 6.017], [2.553, 7.555, 1.787], [8.031, 8.583, 4.966], [10.626, 9.614, 7.718], [3.179, 1.643, 7.636], [4.422, 10.565, 8.79], [6.667, 5.155, 3.248], [2.937, 6.1, 10.778], [0.04, 8.377, 5.422], [1.015, 2.715, 7.603], [7.663, 3.915, 10.366], [3.868, 8.416, 7.501], [5.026, 7.377, 0.602], [2.045, 0.419, 1.394], [4.664, 1.88, 9.749], [3.137, 5.943, 6.071], [0.768, 5.051, 9.993], [7.32, 3.113, 6.038], [7.965, 3.623, 1.97], [6.008, 2.878, 2.982], [7.631, 0.363, 5.699], [3.569, 0.0, 3.564], [10.009, 4.275, 0.652], [2.582, 5.351, 8.401], [10.957, 0.355, 4.416], [2.371, 4.263, 4.662], [7.157, 4.941, 7.994], [9.096, 1.908, 0.158], [6.724, 6.356, 10.305], [8.538, 7.362, 8.369], [0.627, 5.084, 6.598], [8.007, 9.659, 8.151], [3.944, 9.579, 1.345], [8.094, 5.815, 5.798], [4.685, 1.03, 1.511], [9.455, 3.976, 7.365]], "P": [[3.334, 9.137, 6.21], [2.306, 5.121, 9.897]], "Si": [[4.533, 1.099, 8.344], [10.927, 3.644, 6.781], [3.509, 10.987, 1.925], [10.289, 10.497, 3.217], [6.617, 1.621, 6.08], [8.651, 3.412, 0.536], [7.274, 7.251, 5.592], [1.868, 5.981, 7.079], [6.738, 4.938, 9.533], [9.483, 9.899, 8.837], [4.778, 2.558, 2.011], [0.592, 1.8, 4.685], [0.665, 8.78, 6.837], [4.245, 8.993, 9.004], [1.39, 6.53, 2.204], [4.423, 3.363, 10.261], [3.574, 8.14, 0.674], [2.106, 3.688, 3.171], [8.019, 4.452, 6.745], [7.617, 10.135, 4.577], [10.633, 5.598, 0.034], [4.809, 10.995, 4.585]]}}, "run_times": ["melt and quench on the learned potential PET-MAD-S 1.6 (with VASP's single points, to correct its pressure), 6 runs (98 to 103 atoms): 6,481 to 7,931 s each on 4 vCPUs (AMD EPYC).", "r²SCAN+rVV10 relaxation in VASP, 6 runs (98 to 103 atoms): 287 to 2,444 s each on 16 vCPUs (AMD EPYC).", "r²SCAN response to a field in VASP, 4 runs (98 to 103 atoms): 768 to 1,969 s each on 16 vCPUs (AMD EPYC, Intel Xeon).", "r²SCAN+rVV10 force constants in VASP, 4 runs (98 to 103 atoms): 350 to 685 s each on 16 vCPUs (AMD EPYC, Intel Xeon).", "r²SCAN+rVV10 elastic constants in VASP, 5 runs (98 to 103 atoms): 951 to 1,725 s each on 16 vCPUs (AMD EPYC).", "HSE06 levels in VASP, 4 runs (98 to 103 atoms): 95 to 228 s each on 16 vCPUs (AMD EPYC).", "r²SCAN optical spectrum in VASP, 4 runs (98 to 103 atoms): 374 to 1,062 s each on 16 vCPUs (AMD EPYC, Intel Xeon).", "r²SCAN response to a field in VASP (again, by damped steps, as the Born charges had missed their sum rule), 3 runs (98 to 103 atoms): 2,146 to 3,278 s each on 16 vCPUs (AMD EPYC).", "r²SCAN+rVV10 elastic constants in VASP, with no result: 1,152 s on 16 vCPUs (AMD EPYC)."]}